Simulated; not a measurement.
{"capacitor": "A film of polar (Pca2₁) Hf₀.₅Zr₀.₅O₂ (111), 6 cation planes thick, at the polar bulk's lattice, between Ir(111) electrodes, with 1/2 O removed and 1/2 N added for each outermost cation at the top face", "model": "It's a periodic stack at 0 K, which starts as one domain with abrupt, coherent interfaces, though the search may move their outermost anions. One slab of the electrode joins the film's top to the next image's bottom, which shorts the capacitor. The cell's area is 45.3 Å², each plane has 4 of the film's cations, and the electrodes are strained onto it. The alloy is one ordered arrangement, with the same composition in every layer, so its gap can differ from a random alloy's. Unless a change is named, the film starts stoichiometric, with each face ending in a whole plane of O, one for each outermost cation. Its polar axis is at about 55° to its normal. Polarisation is counted from the cubic fluorite's, with every O kept between its two planes of cations.", "method": "Plane-wave PAW DFT in VASP 6.6.1 at 520 eV, with 4 irreducible k-points, Gaussian smearing of 0.15 eV and no spin. For each face the learned potential PET-MAD proposed structures, from a basin-hopping search of the registry and the outermost atoms' places, at one orientation of the electrode. Where it found several low ones, they were ranked by three DFT steps each, in a film of 4 cation planes whose middle was held as in the bulk. The whole stack's atoms and its third cell vector were then relaxed in r²SCAN+rVV10, with PET-MAD proposing the steps. Every other method is a single point on that structure. A barrier is the distance from the Fermi level to the film's band edge, extrapolated to its outermost cations along the straight line of the electrostatic potential at its middle's atoms, whose slope is the field. In a polar (001) fluorite that line is fitted with a tail from each face, which falls to 31% a plane, so its field is the one that the middle would have without the faces' distortions. r²SCAN+rVV10's edges are those of a crystal that repeats the film's middle, on a Γ-centred mesh and without spin–orbit coupling. Each other method's edges are those, moved by its difference from r²SCAN+rVV10 in the bulk. r²SCAN+rVV10, PBEsol, LDA and RPBE, whose gaps are too small, are each self-consistent in the whole stack, as is TASK, whose gap is wider. The values with HSE06's edges keep r²SCAN+rVV10's potential and Fermi level in the stack. The polarisation is the Berry phase of the crystal that repeats the middle, and the displacement field adds the electrons' response to the film's field, by PBEsol's optical permittivity. A layer's offset is null where it lacks a fifth or more of the bulk's anions. A contact is a pair within 1.2 times the sum of its covalent radii, and isn't a bond where anions lie between two metals.", "known_errors": "These ideal interfaces miss our marks against measured ones, which are rough, oxidised and full of defects. Our 52 barriers with HSE06's edges are a mean of 0.6 eV (28%) off, counting three that we couldn't calculate as wholly wrong, and their changes between electrodes 0.47 eV (94%), with 71% of signs right. In GaN the Fermi level always came out too near the valence band, by up to 1.2 eV. In our own tests, HSE06 in the whole stack differed from its edges alone by a mean of 0.15 eV, and by up to 0.7 (25%). An electrode twice as thick moved two stacks' barriers by up to 0.07 eV (3%), and Quantum ESPRESSO matched VASP's PBEsol barriers to a mean of 0.01 eV (under 1%). The barriers' changes on switching also miss our mark. Eight are a mean of 0.7 eV (130%) from measured ones, which is worse than guessing no change. SrRuO₃'s screening length on BaTiO₃ is 2.1 and 3.4 times two measured ones. An electrode twice as thick moved two stacks' changes by 0.05 eV (14 and 10%). The four built-in voltages that we checked against measurements were a mean of 1.3 V (about 190%) off, and two had the wrong sign. These energies have no measured values to be checked against. Faces of nearly the same energy can have very different barriers, and the search can miss a lower one. Between HfO₂, Hf₀.₅Zr₀.₅O₂ and ZrO₂ on one electrode, beyond the usual shift between those films, 30% of the barriers differed by over 0.25 eV (14% of their mean), and the worst by 2.5 eV, which can reverse the change on switching. So such a difference may come from the face that was found, and not from the film or electrode.", "the_film's_bulk": {"lattice": "stress-free", "atoms_in_its_cell": 12, "that_cell's_r²SCAN+rVV10_edges_A": [5.245, 5.035, 5.057], "angles_deg": [90.0, 90.0, 90.0], "gaps_eV": {"r²SCAN+rVV10": 4.59, "PBEsol": 4.03, "LDA": 3.97, "RPBE": 4.14, "TASK": 5.33, "HSE06": 5.75}, "the_polar_phase's_r²SCAN+rVV10_polarisation_across_the_film_uC_per_cm2": 31.9, "its_PBEsol_optical_permittivity": 5.31}, "the_electrodes": {"crystal": "fcc Ir", "face": "Ir(111)", "r²SCAN+rVV10_bulk_a_b_c_A": [3.847, 3.847, 3.847], "principal_strains_to_fit_the_film_percent": [1.8, -0.8], "atomic_planes": 5, "atoms_in_its_first_plane": {"Ir": 7}}, "on_switching": {"about": "Each polarity has its own lowest interfaces, so these include any change in their bonding or registry, which a real electrode may not follow. The effective screening length is ε₀ times the barrier's change over the displacement field's, and is negative where that bonding outweighs the imperfect screening.", "the_bottom_electrode": {"electron_barrier_with_the_polarisation_pointing_away_less_towards_it_eV": {"the_methods_agree_in_sign": "yes"}}, "the_top_electrode": {"electron_barrier_with_the_polarisation_pointing_away_less_towards_it_eV": {"the_methods_agree_in_sign": "yes"}}, "built-in_voltage_as_the_top's_electron_barrier_less_the_bottom's_interpolated_to_no_displacement_field_V": {"r²SCAN+rVV10": -0.33, "PBEsol": -0.29, "LDA": -0.28, "RPBE": -0.3, "TASK": -0.38, "the_methods_agree_in_sign": "yes"}, "mean_of_the_two_electron_barriers_upwards_less_downwards_eV": {"r²SCAN+rVV10": -0.22, "PBEsol": -0.2, "LDA": -0.19, "RPBE": -0.2, "TASK": -0.24, "the_methods_agree_in_sign": "yes"}, "energy_polarised_upwards_less_downwards_J_per_m2": {"r²SCAN+rVV10": 0.04, "PBEsol": 0.03, "LDA": 0.03, "RPBE": 0.04, "the_methods_agree_in_sign": "too close to tell", "PBEsol_on_a_finer_k-mesh": 0.03}, "r²SCAN+rVV10_voltage_on_the_top_electrode_that_would_make_both_equally_stable_to_first_order_V": -0.07}, "what_the_change_does": {"about": "These are against the same capacitor with no change. The changed face was searched afresh, so they include any change in its reconstruction or registry, which can outweigh a small change's own effect. The O goes to O₂ and the N comes from N₂ at 0 K, with no zero-point energy or correction of the molecule's binding.", "without_the_change": "It stays polar, with 106% of the bulk's polarisation across its middle.", "polarised_upwards": {"outcome": "It stays polar, with 90% of the bulk's polarisation across its middle.", "shift_of_the_top's_electron_barrier_eV": {"r²SCAN+rVV10": -0.54, "PBEsol": -0.48, "LDA": -0.47, "RPBE": -0.49, "TASK": -0.6, "the_methods_agree_in_sign": "yes"}, "energy_of_the_change_eV_for_each_atom_replaced": {"r²SCAN+rVV10": 2.71, "PBEsol": 2.42, "LDA": 2.51, "RPBE": 2.62, "the_methods_agree_in_sign": "yes", "PBEsol_on_a_finer_k-mesh": 2.45}}, "polarised_downwards": {"outcome": "It stays polar, with 106% of the bulk's polarisation across its middle.", "shift_of_the_top's_electron_barrier_eV": {"the_methods_agree_in_sign": "yes"}, "energy_of_the_change_eV_for_each_atom_replaced": {"r²SCAN+rVV10": 2.65, "PBEsol": 2.38, "LDA": 2.48, "RPBE": 2.57, "the_methods_agree_in_sign": "yes", "PBEsol_on_a_finer_k-mesh": 2.41}}}, "polarised_upwards": {"outcome": "It stays polar, with 90% of the bulk's polarisation across its middle.", "between_the_outermost_cation_planes_A": 14.75, "barriers_at_the_bottom_and_top_eV": {"HSE06's edges on r²SCAN+rVV10's line-up": {"for_electrons": [2.52, 2.16], "for_holes": [3.22, 3.58]}, "r²SCAN+rVV10": {"for_electrons": [2.09, 1.74], "for_holes": [2.49, 2.84]}, "PBEsol": {"for_electrons": [1.8, 1.49], "for_holes": [2.21, 2.52]}, "LDA": {"for_electrons": [1.74, 1.44], "for_holes": [2.22, 2.52]}, "RPBE": {"for_electrons": [1.86, 1.55], "for_holes": [2.26, 2.57]}, "TASK": {"for_electrons": [2.51, 2.11], "for_holes": [2.8, 3.2]}, "PBEsol_on_a_finer_k-mesh": {"for_electrons": [1.8, 1.49], "for_holes": [2.21, 2.52]}}, "upward_field_in_the_film_MV_per_cm": {"r²SCAN+rVV10": -2.4, "PBEsol": -2.1, "LDA": -2.0, "RPBE": -2.1, "TASK": -2.8}, "r²SCAN+rVV10_in_the_middle": {"upward_polarisation_of_its_structure_at_no_field_uC_per_cm2": 28.9, "upward_displacement_field_uC_per_cm2": 27.8, "strain_across_the_film_percent": 0.0}, "r²SCAN+rVV10_cation_planes_from_the_bottom": {"height_A": [0.0, 2.95, 5.9, 8.85, 11.8, 14.75], "cations'_offset_above_their_layer's_anions_A": [0.11, 0.16, 0.15, 0.15, 0.16, null], "that_offset_in_the_bulk_A": [0.17, 0.17, 0.17, 0.17, 0.17, 0.17], "states_at_the_Fermi_level_per_eV_and_cation": [0.042, 0.0026, 0.00016, 0.00017, 0.0034, 0.068], "cations'_mean_Bader_charge_e": [2.6, 2.67, 2.67, 2.67, 2.67, 2.5]}, "r²SCAN+rVV10_interfaces": {"bottom": {"outermost_cations_to_the_electrode's_first_plane_A": 2.95, "that_plane's_buckling_A": 0.14, "outermost_non-metals'_heights_beyond_those_cations_A": {"O": [0.4, 0.76, 0.85, 1.0]}, "contacts_from_the_film_to_the_electrode": [{"pair": "O–Ir", "per_nm2": 8.8, "shortest_and_mean_A": [1.98, 2.18]}, {"pair": "Hf–Ir", "per_nm2": 15.5, "shortest_and_mean_A": [2.98, 3.45]}, {"pair": "Zr–Ir", "per_nm2": 13.3, "shortest_and_mean_A": [3.06, 3.39]}], "Bader_charge_of_the_electrode's_nearer_half_e_per_nm2": 0.58, "outermost_non-metals'_mean_Bader_charges_e": {"O": -1.22}, "search": "PET-MAD relaxed 192 structures, and DFT tried 2. In J/m² over the chosen one they had 0.00, 0.03 in r²SCAN+rVV10, roughly, and 0.00, 0.07 on PET-MAD."}, "top": {"outermost_cations_to_the_electrode's_first_plane_A": 2.61, "that_plane's_buckling_A": 0.1, "outermost_non-metals'_heights_beyond_those_cations_A": {"N": [1.23, 1.26], "O": [-0.31, 0.48]}, "contacts_from_the_film_to_the_electrode": [{"pair": "N–Ir", "per_nm2": 13.3, "shortest_and_mean_A": [2.07, 2.1]}, {"pair": "O–Ir", "per_nm2": 2.2, "shortest_and_mean_A": [2.17, 2.17]}, {"pair": "Zr–Ir", "per_nm2": 17.7, "shortest_and_mean_A": [2.71, 3.33]}, {"pair": "Hf–Ir", "per_nm2": 17.7, "shortest_and_mean_A": [2.77, 3.21]}], "Bader_charge_of_the_electrode's_nearer_half_e_per_nm2": -0.48, "outermost_non-metals'_mean_Bader_charges_e": {"N": -1.25, "O": -1.28}, "search": "PET-MAD relaxed 192 structures, and DFT tried 4. In J/m² over the chosen one they had 0.00, 0.12, 0.33, 0.23 in r²SCAN+rVV10, roughly, and 0.00, 0.06, 0.19, 0.21 on PET-MAD."}}, "r²SCAN+rVV10_structure": {"formula": "O46Hf12Zr12N2Ir35", "cell_A": [[-3.486, 6.227, 0.0], [-7.27, 0.0, 0.0], [0.823, -3.342, 29.157]], "only_these_atoms_are_printed": "those from 0.7 Å inside the outermost cations' planes to 3.7 Å outside", "atoms_x_y_z_A": "Ir -6.45 0.16 -3.01; Ir -5.85 2.78 -2.98; Ir -7.91 4.58 -2.98; Ir -3.88 1.01 -2.97; Ir -1.22 1.87 -2.91; Ir -5.33 5.45 -2.90; Ir -3.29 3.69 -2.88; O -7.91 4.49 -1.00; O -1.09 1.65 -0.85; O -3.33 4.15 -0.76; O -5.51 5.34 -0.43; O -5.66 1.19 -0.40; Hf -3.56 6.19 -0.18; Zr -3.92 0.00 -0.03; Zr -5.20 3.17 -0.02; Hf -8.97 3.24 0.23; O -3.45 2.01 0.57; O -5.05 5.46 14.10; O -8.65 3.48 14.44; Hf -6.76 4.31 14.69; Zr -3.22 4.32 14.70; Zr -1.02 1.29 14.74; Hf -4.87 1.40 14.87; O -6.58 0.08 15.23; N -5.02 3.54 15.98; N -2.89 1.66 16.01; Ir -3.36 3.26 17.32; Ir -6.11 2.37 17.33; Ir -3.99 0.54 17.36; Ir -8.06 4.19 17.36; Ir -5.46 5.03 17.37; Ir -10.07 5.97 17.37; Ir -1.37 1.48 17.42"}}, "polarised_downwards": {"outcome": "It stays polar, with 106% of the bulk's polarisation across its middle.", "between_the_outermost_cation_planes_A": 14.74, "barriers_at_the_bottom_and_top_eV": {"HSE06's edges on r²SCAN+rVV10's line-up": {"for_electrons": [2.71, 2.42], "for_holes": [3.04, 3.33]}, "r²SCAN+rVV10": {"for_electrons": [2.29, 1.99], "for_holes": [2.3, 2.6]}, "PBEsol": {"for_electrons": [1.97, 1.71], "for_holes": [2.05, 2.31]}, "LDA": {"for_electrons": [1.91, 1.66], "for_holes": [2.06, 2.31]}, "RPBE": {"for_electrons": [2.05, 1.77], "for_holes": [2.09, 2.37]}, "TASK": {"for_electrons": [2.72, 2.38], "for_holes": [2.6, 2.94]}, "PBEsol_on_a_finer_k-mesh": {"for_electrons": [1.97, 1.71], "for_holes": [2.05, 2.31]}}, "r²SCAN+rVV10_in_the_middle": {"upward_polarisation_of_its_structure_at_no_field_uC_per_cm2": -34.0, "upward_displacement_field_uC_per_cm2": -34.9, "strain_across_the_film_percent": 0.0}, "r²SCAN+rVV10_cation_planes_from_the_bottom": {"height_A": [0.0, 2.92, 5.87, 8.82, 11.78, 14.74], "cations'_offset_above_their_layer's_anions_A": [-0.24, -0.18, -0.18, -0.18, -0.17, null], "that_offset_in_the_bulk_A": [-0.17, -0.17, -0.17, -0.17, -0.17, -0.17], "states_at_the_Fermi_level_per_eV_and_cation": [0.066, 0.0038, 0.00019, 0.00014, 0.0028, 0.057], "nearest_phase_of_each_layer": ["polar downwards, but distorted", "polar downwards", "polar downwards", "polar downwards", "polar downwards", null], "cations'_mean_Bader_charge_e": [2.55, 2.67, 2.67, 2.67, 2.67, 2.57]}, "r²SCAN+rVV10_interfaces": {"bottom": {"outermost_cations_to_the_electrode's_first_plane_A": 2.76, "that_plane's_buckling_A": 0.17, "outermost_non-metals'_heights_beyond_those_cations_A": {"O": [-0.33, 0.62, 0.72, 0.77]}, "contacts_from_the_film_to_the_electrode": [{"pair": "O–Ir", "per_nm2": 6.6, "shortest_and_mean_A": [2.04, 2.09]}, {"pair": "Zr–Ir", "per_nm2": 15.5, "shortest_and_mean_A": [2.86, 3.3]}, {"pair": "Hf–Ir", "per_nm2": 13.3, "shortest_and_mean_A": [2.94, 3.27]}], "Bader_charge_of_the_electrode's_nearer_half_e_per_nm2": -1.34, "outermost_non-metals'_mean_Bader_charges_e": {"O": -1.24}, "search": "PET-MAD relaxed 192 structures, and DFT tried 3. In J/m² over the chosen one they had 0.00, 0.08, 0.00 in r²SCAN+rVV10, roughly, and 0.00, 0.04, 0.06 on PET-MAD."}, "top": {"outermost_cations_to_the_electrode's_first_plane_A": 2.83, "that_plane's_buckling_A": 0.18, "outermost_non-metals'_heights_beyond_those_cations_A": {"N": [1.4, 1.5], "O": [0.35, 0.66]}, "contacts_from_the_film_to_the_electrode": [{"pair": "N–Ir", "per_nm2": 13.3, "shortest_and_mean_A": [2.05, 2.08]}, {"pair": "O–Ir", "per_nm2": 2.2, "shortest_and_mean_A": [2.17, 2.17]}, {"pair": "Hf–Ir", "per_nm2": 13.3, "shortest_and_mean_A": [2.84, 3.28]}, {"pair": "Zr–Ir", "per_nm2": 13.3, "shortest_and_mean_A": [2.97, 3.33]}], "Bader_charge_of_the_electrode's_nearer_half_e_per_nm2": 1.09, "outermost_non-metals'_mean_Bader_charges_e": {"N": -1.18, "O": -1.26}, "search": "PET-MAD relaxed 192 structures, and DFT tried 4. In J/m² over the chosen one they had 0.00, 0.13, 0.12, 0.14 in r²SCAN+rVV10, roughly, and 0.00, 0.04, 0.07, 0.16 on PET-MAD."}}, "r²SCAN+rVV10_structure": {"formula": "O46Hf12Zr12N2Ir35", "cell_A": [[-3.486, 6.227, 0.0], [-7.27, 0.0, 0.0], [1.123, -0.79, 29.178]], "only_these_atoms_are_printed": "those from 0.7 Å inside the outermost cations' planes to 3.7 Å outside", "atoms_x_y_z_A": "Ir -8.14 2.03 -2.82; Ir -6.09 0.26 -2.81; Ir -5.51 2.90 -2.80; Ir -2.88 3.80 -2.76; Ir -7.58 4.70 -2.75; Ir -3.45 1.17 -2.71; Ir -4.89 5.63 -2.66; O -5.72 2.81 -0.77; O -7.81 4.47 -0.72; O -4.31 6.05 -0.62; Zr -9.73 4.90 -0.08; Zr -7.56 1.92 -0.02; Hf -5.90 4.80 -0.02; Hf -4.04 1.91 0.13; O -2.16 2.65 0.33; O -5.77 0.69 0.56; O -7.39 4.22 14.19; Hf -1.84 2.96 14.62; Zr -5.63 2.99 14.73; Zr -6.99 6.16 14.74; O -5.23 0.90 14.75; Hf -3.49 6.21 14.86; O -7.41 1.93 15.09; O -5.19 5.03 15.40; N -9.55 4.57 16.14; N -2.81 1.70 16.23; Ir -3.35 3.27 17.46; Ir -7.96 4.22 17.52; Ir -5.37 5.03 17.56; Ir -1.27 1.48 17.58; Ir -10.01 5.96 17.59; Ir -3.91 0.63 17.59; Ir -5.97 2.39 17.64"}}, "run_times": ["r²SCAN+rVV10 relaxation of the film's bulk crystal in VASP (12 atoms): 830 s on 32 vCPUs (AMD EPYC).", "r²SCAN+rVV10, PBEsol, LDA, RPBE, TASK band edges of the film's bulk crystal in VASP (12 atoms): 117 s on 32 vCPUs (AMD EPYC).", "HSE06 band edges of the film's bulk crystal in VASP (12 atoms): 3,415 s on 32 vCPUs (AMD EPYC).", "r²SCAN+rVV10 Berry phases and PBEsol optical permittivity of the film's bulk crystal in VASP (12 atoms): 938 s on 32 vCPUs (AMD EPYC).", "r²SCAN+rVV10 relaxation of an electrode's bulk crystal in VASP (4 atoms): 359 s on 16 vCPUs (AMD EPYC).", "r²SCAN+rVV10 relaxation and single points of a molecule in VASP, 2 runs (2 atoms): 178 to 313 s each on 16 vCPUs (AMD EPYC).", "search for an interface's structure with the learned potential PET-MAD, 4 runs (71 atoms): 267 to 574 s each on 32 vCPUs (AMD EPYC, Intel Xeon).", "first relaxation of a capacitor with the learned potential PET-MAD, 15 runs (83 to 107 atoms): 11 to 21 s each on 8 vCPUs (AMD EPYC, Intel Xeon).", "r²SCAN+rVV10 relaxation of a capacitor in VASP, with steps from PET-MAD, 15 runs (83 to 107 atoms): 1,158 to 3,563 s each on 32 vCPUs (AMD EPYC, Intel Xeon).", "r²SCAN+rVV10 single point of a capacitor in VASP, with Bader charges by critic2, 3 runs (107 atoms): 832 to 966 s each on 32 vCPUs (AMD EPYC).", "PBEsol, LDA, RPBE single points of a capacitor in VASP, 3 runs (107 atoms): 667 to 955 s each on 32 vCPUs (AMD EPYC).", "PBEsol single point of a capacitor in VASP, 3 runs (107 atoms): 824 to 1,674 s each on 32 vCPUs (AMD EPYC, Intel Xeon).", "r²SCAN+rVV10 single point of a capacitor with spin in VASP, 3 runs (107 atoms): 1,402 to 2,299 s each on 32 vCPUs (AMD EPYC, Intel Xeon).", "TASK single point of a capacitor in VASP, 3 runs (107 atoms): 752 to 1,031 s each on 32 vCPUs (AMD EPYC).", "r²SCAN+rVV10 band edges and Berry phase of a crystal that repeats the film's middle in VASP, 3 runs (12 atoms): 64 to 92 s each on 32 vCPUs (Intel Xeon)."]}